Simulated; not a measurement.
{"formula": "PbTi3O7", "space_group": "P2_1/m", "property": "pair of antisites", "of": {"defect": "Pb and Ti on each other's sites", "ends_as": "another defect, in which an exchanged atom lies far from the site that it was given", "charge": 0}, "method": {"name": "r²SCAN supercell, relaxed in a fixed cell", "program": "dft", "known_error": "It wasn't checked against measurement; in seven tests a larger cell changed it by up to 0.34 eV, and may change it by more where the two atoms aren't neighbours or leave their sites."}, "notes": ["Two nearby atoms of unlike elements, from among Pb and Ti, were exchanged in a supercell of 88 atoms that repeats every 10.1 Å, and all atoms were relaxed in the fixed cell.", "Only the neutral defect was calculated, though in a crystal with a gap a charged one may cost less.", "An element's sites are numbered in the order in which the structure lists them.", "The values leave out spin–orbit coupling.", "The remaining notes are on the crystal's structure and ground state.", "The gap in r²SCAN is typically 20 to 30% too narrow, by our tests."], "caution": "Some of these results are doubtful; see the notes after them.", "values": {"energy_to_exchange_two_nearby_atoms_eV": 2.01}, "structure": {"cell": {"a": 6.607, "b": 3.805, "c": 10.757, "beta": 98.2}, "sites": [["Pb", "2e", 0.0042, 0.25, 0.1503], ["Ti", "2e", 0.2538, 0.25, 0.6553], ["Ti", "2e", 0.5517, 0.25, 0.8986], ["Ti", "2e", 0.6942, 0.25, 0.5653], ["O", "2e", 0.2504, 0.25, 0.8237], ["O", "2e", 0.3556, 0.25, 0.4787], ["O", "2e", 0.4741, 0.25, 0.0732], ["O", "2e", 0.566, 0.25, 0.7143], ["O", "2e", 0.7443, 0.25, 0.383], ["O", "2e", 0.8324, 0.25, 0.9443], ["O", "2e", 0.9553, 0.25, 0.629]], "relaxed_in": "r²SCAN", "starting_structure": "a calculated one from the Materials Project"}, "ground_state": {"method": "r²SCAN", "program": "dft", "energy_above_hull_meV_per_atom": 0, "magnetic_order": "none"}, "notes_on_the_results": {"notes": ["The cheapest pair is Pb–Ti3 (3.90 Å), whose exchange takes 2.01 eV.", "The exchanged Ti ends 1.2 Å and the exchanged Pb ends 1.0 Å from the site that it was given, so the energy is that of what the swap turns into, and not of a plain pair of antisites. The distances that shorten by 0.4 Å or more, to under 3.6 Å, are 1 O–Ti from 3.02 to 1.68 Å, 2 O–Ti from 2.48 to 1.95 Å, 2 Ti–Ti from 3.60 to 3.05 Å, 1 O–Ti from 3.33 to 2.17 Å, 3 Pb–Ti from 3.73 to 3.27 Å, 1 Pb–Pb from 3.90 to 3.47 Å and 15 more, which may include new bonds. Besides, 1 Ti, 1 Pb and 1 O move by 1.0 to 2.4 Å.", "The crystal's gap in r²SCAN is 2.36 eV, and the swap leaves no level deep in it, and no free electrons or holes.", "A learned potential (PET-OMat) gave DFT its first guess, and found no other low minimum by pushing the atoms around this pair, leaving aside any in which it goes back. Further pairs were relaxed only with that potential, which puts Pb–Ti2 (3.60 Å), Pb–Ti1 (3.45 Å), Pb–Ti2 (4.10 Å) and Pb–Ti2 (3.74 Å) higher, though it can misrank them."]}, "run_times": {"this_property": ["The learned potential PET-OMat, relaxations of a supercell with an antisite pair (88 atoms, 5 defect positions): 2.5 min on 16 vCPUs (Intel Xeon).", "r²SCAN relaxation in a fixed cell, 2 runs (88 atoms, 9 k-points): 3.1 min (6 steps) and 6.1 min (9 steps) on 16 vCPUs (AMD EPYC).", "r²SCAN single point, 3 runs (88 atoms): from 58 s (18 k-points) to 1.8 min (9 k-points, spin-polarised) on 16 vCPUs (AMD EPYC), summing to 4.5 min.", "r²SCAN single point, 2 runs (22 atoms): 8 s (36 k-points) and 13 s (72 k-points) on 4 vCPUs (AMD EPYC).", "Together these used 4.4 vCPU-hours.", "Its runs, timed or not, include those on the perfect crystal."]}}